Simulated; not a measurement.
{"material": "amorphous C₈₁H₁₉ at 2.910 g/cm³", "family": "covalent amorphous films", "design": {"base": "C", "second": "H", "second_percent": 19, "third": null, "third_percent": 0, "fourth": null, "fourth_percent": 0, "packing": 95}, "nominal_atomic_percent": {"C": 81.0, "H": 19.0}, "method": "One cell of this glass, which learned potentials quenched from the melt and DFT then relaxed. One cell's values scatter about the glass's. Springs hindered gas molecules from forming while it was hot, and where there is Si they also hinder any O from bonding to C or H. The density is an input. So fast a quench leaves far more dangling bonds than a real film has, and the composition may really crystallise or unmix. VASP then calculated the cells in r²SCAN+rVV10 at one k-point, without spin. A cell counts as relaxed if no force is over 0.15 eV/Å. A learned potential proposes how the ions follow a strain or a field, and directions in which it slides are pinned. That can leave one cell's modulus a fifth too high. The moduli are Voigt's averages, an upper bound. Neighbours are counted within 0.4 Å of the sum of their covalent radii but not across four-membered rings, and their means are over the atoms other than hydrogen. The mean bond length averages each kind of bond's median, and leaves out bonds to hydrogen. The formation energy is from the elements' crystals and molecules, whose runs had their own cutoff and k-meshes, with no correction. The electrons' responses are plain r²SCAN's. The spectrum is of independent electrons on a finer mesh, with the empty bands raised by HSE06's shift. The index is at 633 nm, from ε∞ in a finite field, with that spectrum's dispersion. A defect's absorption can pull a cell's index below √ε∞.", "check_against_measurements": {"summary": "Against measurements on deposited films, at their measured densities, this method's mean error, and its root-mean-square error in a change, were: Young's modulus 15% high and 31% (9 cases, and 4 with no value); index 31% high and 76% (10 cases, and 7 with no value); dielectric constant κ 4% low and 23% (13 cases, and 1 with no value). Over amorphous materials of all sorts, they were 1% high and 2% for 50 bond lengths, and 1% high and 13% for 53 coordination numbers. The index did no better than predicting no change. No formation energy or thermal conductivity was compared.", "properties": {"Young's modulus": {"bar": "missed, with an error in a change of 31%, against a bar of 22% and 143% for predicting no change", "least_change_taken_as_resolved": "37%"}, "dielectric constant κ": {"bar": "missed, with an error in a change of 23%, against a bar of 15% and 40% for predicting no change", "least_change_taken_as_resolved": "27%"}, "mean bond length": {"bar": "missed, with an error in a change of 2.7% among films, against a bar of 2% and 22% for predicting no change", "least_change_taken_as_resolved": "4%"}, "mean coordination number": {"bar": "missed, with an error in a change of 13% (15% among films), against a bar of 10% and 69% for predicting no change", "least_change_taken_as_resolved": "17%"}}, "failed": {"refractive index": "an error in a change of 76%, against a bar of 3.5% and 18% for predicting no change"}}, "atoms_in_the_cell": {"C": 94, "H": 22}, "density_g_per_cm3": 2.91, "youngs_modulus_gpa": 620.887, "mean_coordination": 3.745, "mean_bond_length_angstrom": 1.515, "formation_energy_ev_per_atom": 0.393, "pressure_gpa": 19.981, "bulk_modulus_gpa": 339.898, "shear_modulus_gpa": 259.665, "hse06_gap_between_levels_at_gamma_ev": 0.295, "failures": ["It gave no response to a field. Its gap in r²SCAN is under 0.25 eV, which is too narrow for a finite field."], "structure_from_the_learned_potential": {"cubic_cell_side_angstrom": 8.693, "positions_angstrom": {"C": [[0.915, 2.514, 2.784], [8.503, 2.552, 4.952], [1.776, 5.069, 1.986], [8.45, 0.701, 6.841], [3.324, 6.893, 1.809], [8.454, 6.74, 3.459], [4.189, 4.195, 1.467], [1.047, 8.564, 7.231], [0.271, 1.244, 0.475], [3.206, 3.967, 3.723], [5.74, 7.96, 0.37], [7.474, 8.425, 2.026], [4.395, 2.113, 2.712], [6.661, 1.925, 1.584], [6.505, 3.356, 1.063], [3.499, 8.363, 1.615], [1.442, 4.393, 5.786], [4.167, 7.225, 7.362], [2.72, 4.062, 1.15], [1.993, 6.438, 1.28], [7.21, 1.922, 3.015], [0.901, 2.407, 1.306], [4.423, 3.61, 2.819], [5.025, 3.498, 0.436], [8.519, 7.306, 2.061], [3.278, 0.05, 4.194], [4.762, 0.329, 4.42], [7.175, 0.089, 7.256], [2.806, 0.416, 2.75], [2.861, 0.222, 0.296], [3.093, 1.742, 0.119], [6.751, 5.628, 1.944], [6.793, 0.121, 8.516], [7.483, 3.759, 0.035], [1.086, 2.901, 5.717], [2.877, 4.397, 6.181], [4.963, 0.005, 1.492], [6.073, 7.806, 1.857], [0.234, 3.742, 0.582], [2.502, 1.879, 7.413], [2.387, 4.532, 8.468], [1.971, 5.989, 8.544], [0.59, 4.815, 6.974], [7.079, 2.37, 5.345], [8.106, 1.165, 5.417], [8.087, 5.999, 1.327], [7.199, 5.357, 4.8], [0.693, 6.107, 7.731], [8.418, 5.275, 3.901], [2.374, 0.508, 6.747], [2.967, 1.857, 2.525], [2.48, 0.83, 5.244], [5.911, 6.51, 2.484], [3.492, 8.529, 7.564], [5.209, 6.881, 8.146], [8.677, 1.849, 7.73], [1.206, 5.202, 4.515], [5.828, 4.906, 4.379], [5.401, 3.585, 6.609], [1.025, 7.582, 1.28], [5.762, 5.526, 8.032], [3.436, 6.356, 3.269], [6.709, 2.928, 6.605], [0.309, 4.751, 1.687], [3.711, 4.213, 5.083], [6.246, 2.436, 4.055], [4.869, 4.319, 7.811], [1.098, 3.883, 8.021], [5.829, 3.822, 3.396], [7.546, 0.791, 0.91], [2.354, 5.144, 3.382], [4.611, 2.067, 0.27], [4.924, 1.749, 4.08], [5.184, 1.474, 1.556], [1.196, 2.583, 7.255], [7.512, 2.78, 7.656], [7.05, 5.174, 8.258], [2.42, 2.51, 1.206], [8.181, 4.216, 2.869], [8.418, 2.777, 3.443], [3.398, 4.463, 7.442], [7.964, 7.437, 4.524], [2.004, 2.03, 4.881], [8.062, 6.195, 8.527], [2.18, 2.59, 3.53], [5.016, 4.331, 5.403], [7.913, 0.149, 4.429], [0.974, 7.19, 6.767], [6.752, 4.23, 2.307], [5.026, 6.144, 3.628], [7.585, 0.55, 3.216], [7.165, 6.58, 5.351], [2.893, 7.326, 4.272], [1.245, 8.679, 0.267]], "H": [[6.358, 6.881, 5.984], [1.74, 0.158, 2.73], [3.91, 6.531, 6.578], [4.746, 2.704, 6.543], [5.188, 1.662, 8.14], [5.011, 0.139, 5.464], [0.274, 7.157, 5.964], [2.72, 6.559, 8.028], [6.522, 8.371, 6.521], [4.074, 6.455, 1.175], [3.221, 2.396, 6.808], [8.258, 4.655, 6.675], [4.327, 0.521, 7.44], [5.399, 8.419, 3.805], [3.1, 6.899, 5.239], [5.156, 6.892, 4.388], [4.303, 2.274, 4.794], [4.539, 5.198, 1.447], [1.819, 7.376, 4.141], [7.651, 7.148, 8.3], [1.273, 6.178, 4.919], [1.929, 6.916, 6.358]]}}, "structure_relaxed_by_dft": {"cubic_cell_side_angstrom": 8.693, "positions_angstrom": {"C": [[0.916, 2.486, 2.786], [8.502, 2.561, 4.943], [1.768, 5.068, 1.987], [8.455, 0.703, 6.84], [3.323, 6.889, 1.812], [8.5, 6.755, 3.469], [4.181, 4.187, 1.477], [1.053, 8.566, 7.23], [0.27, 1.249, 0.478], [3.194, 3.955, 3.73], [5.736, 7.975, 0.365], [7.475, 8.422, 2.028], [4.398, 2.104, 2.718], [6.658, 1.925, 1.59], [6.499, 3.36, 1.076], [3.501, 8.362, 1.615], [1.437, 4.387, 5.787], [4.186, 7.229, 7.338], [2.716, 4.066, 1.155], [1.992, 6.44, 1.283], [7.212, 1.924, 3.018], [0.899, 2.411, 1.301], [4.418, 3.604, 2.828], [5.023, 3.499, 0.446], [8.525, 7.297, 2.049], [3.278, 0.045, 4.196], [4.762, 0.317, 4.435], [7.191, 0.071, 7.262], [2.807, 0.404, 2.753], [2.862, 0.227, 0.294], [3.097, 1.741, 0.121], [6.738, 5.623, 1.951], [6.786, 0.137, 8.513], [7.478, 3.747, 0.044], [1.085, 2.904, 5.716], [2.878, 4.394, 6.189], [4.966, 0.005, 1.487], [6.077, 7.809, 1.857], [0.233, 3.732, 0.59], [2.506, 1.88, 7.408], [2.383, 4.543, 8.475], [1.978, 6.011, 8.546], [0.59, 4.818, 6.975], [7.077, 2.38, 5.344], [8.093, 1.178, 5.416], [8.083, 5.994, 1.33], [7.187, 5.362, 4.807], [0.69, 6.111, 7.722], [8.405, 5.284, 3.902], [2.378, 0.505, 6.745], [2.966, 1.851, 2.527], [2.482, 0.83, 5.241], [5.896, 6.504, 2.475], [3.494, 8.528, 7.556], [5.233, 6.903, 8.12], [8.68, 1.848, 7.732], [1.208, 5.202, 4.509], [5.807, 4.904, 4.379], [5.404, 3.599, 6.635], [1.034, 7.589, 1.272], [5.777, 5.537, 8.038], [3.417, 6.347, 3.276], [6.713, 2.942, 6.608], [0.296, 4.748, 1.698], [3.695, 4.206, 5.09], [6.244, 2.435, 4.063], [4.88, 4.319, 7.834], [1.098, 3.888, 8.027], [5.824, 3.821, 3.401], [7.549, 0.799, 0.913], [2.345, 5.138, 3.382], [4.612, 2.067, 0.276], [4.929, 1.737, 4.086], [5.181, 1.477, 1.558], [1.196, 2.584, 7.257], [7.507, 2.771, 7.659], [7.061, 5.164, 8.25], [2.421, 2.513, 1.207], [8.175, 4.215, 2.874], [8.417, 2.8, 3.435], [3.396, 4.475, 7.453], [7.997, 7.448, 4.516], [2.0, 2.027, 4.881], [8.064, 6.19, 8.528], [2.184, 2.591, 3.527], [4.998, 4.363, 5.423], [7.932, 0.165, 4.424], [0.978, 7.19, 6.75], [6.743, 4.229, 2.314], [5.008, 6.135, 3.628], [7.593, 0.56, 3.216], [7.131, 6.601, 5.303], [2.885, 7.321, 4.283], [1.247, 8.687, 0.245]], "H": [[6.268, 6.936, 5.847], [1.744, 0.13, 2.723], [3.919, 6.52, 6.57], [4.781, 2.688, 6.56], [5.2, 1.663, 8.149], [5.016, 0.119, 5.482], [0.289, 7.163, 5.929], [2.722, 6.585, 8.038], [6.571, 8.281, 6.543], [4.084, 6.452, 1.191], [3.226, 2.391, 6.801], [8.259, 4.655, 6.669], [4.331, 0.519, 7.431], [5.399, 8.404, 3.823], [3.108, 6.897, 5.25], [5.139, 6.889, 4.387], [4.309, 2.272, 4.794], [4.537, 5.189, 1.466], [1.806, 7.384, 4.166], [7.65, 7.144, 8.302], [1.299, 6.174, 4.922], [1.937, 6.909, 6.35]]}}, "run_times": ["melt and quenches on learned NEPs in LAMMPS, and an anneal on PET-MAD-S 1.6, 6 runs (115 to 116 atoms): 7,327 to 7,563 s each on 4 vCPUs (AMD EPYC).", "r²SCAN+rVV10 relaxation in VASP, 6 runs (115 to 116 atoms): 310 to 1,383 s each on 16 vCPUs (AMD EPYC, Intel Xeon).", "r²SCAN response to a field in VASP (116 atoms): 791 s on 16 vCPUs (AMD EPYC).", "r²SCAN+rVV10 force constants in VASP (116 atoms): 576 s on 16 vCPUs (AMD EPYC).", "r²SCAN+rVV10 elastic constants in VASP, 6 runs (115 to 116 atoms): 671 to 1,987 s each on 16 vCPUs (AMD EPYC, Intel Xeon).", "HSE06 levels in VASP, 4 runs (115 to 116 atoms): 69 to 608 s each on 16 vCPUs (AMD EPYC, Intel Xeon).", "r²SCAN optical spectrum in VASP, 4 runs (115 to 116 atoms): 248 to 1,341 s each on 16 vCPUs (AMD EPYC, Intel Xeon).", "r²SCAN response to a field in VASP, with no result, 3 runs: 50 to 363 s each on 16 vCPUs (AMD EPYC)."]}